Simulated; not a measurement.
{"formula": "Na2LiInSb2", "space_group": "Ibam", "property": "relaxed structure and formation energy", "method": {"name": "r²SCAN+rVV10", "program": "dft"}, "notes": ["A learned potential took the relaxation's first steps, and DFT finished it. No distortion of lower symmetry was looked for, except any that an order of spins or orbitals brings, so the crystal may be unstable against one.", "The hull is built from a list of measured and predicted phases of these elements, in the same method. Most of those were relaxed by a learned potential and then loosely by DFT, which in a few left the potential's cell as it was.", "The formation energy is relative to bcc Na, bcc Li, fcc In and rhombohedral Sb.", "Our list of phases has no other structure of this formula, so none was compared.", "With spin–orbit coupling a gap in r²SCAN+rVV10 is usually too narrow, so it needn't be nearer the real one than the gap without."], "caution": "Some of these results are doubtful; see the notes after them.", "structure": {"cell": {"a": 6.256, "b": 15.087, "c": 6.82}, "sites": [["Na", "8j", 0.2511, 0.3249, 0], ["Li", "4a", 0, 0, 0.25], ["In", "4b", 0.5, 0, 0.25], ["Sb", "8j", 0.2494, 0.1147, 0]], "relaxed_in": "r²SCAN+rVV10", "before_relaxation": {"source": "a calculated one from the Alexandria database", "space_group": "Ibam", "cell": {"a": 6.275, "b": 15.324, "c": 6.933}, "sites": [["Na", "8j", 0.2485, 0.3244, 0], ["Li", "4a", 0, 0, 0.25], ["In", "4b", 0.5, 0, 0.25], ["Sb", "8j", 0.2473, 0.1146, 0]]}}, "values": {"formation_energy_eV_per_atom": -0.541, "energy_above_hull_meV_per_atom": 0, "cohesive_energy_eV_per_atom": 2.56, "band_gap_eV": 0.19, "gap_is_direct": false, "least_direct_gap_eV": 0.47, "density_g_per_cm3": 4.24, "volume_Å3_per_atom": 26.82, "magnetic_order": "none", "formation_energy_with_spin_orbit_eV_per_atom": -0.542, "band_gap_with_spin_orbit_eV": 0.0, "states_at_fermi_level_with_spin_orbit_per_eV_per_atom": 0.006, "dimensions_of_bonding": 3, "is_polar": false, "nearest_neighbours_Å": {"In–Sb": 2.89, "Li–Sb": 2.89, "Na–Sb": 3.17}, "neighbours": {"Na": "5 Sb at 3.17 to 3.53 Å, 2 Li at 3.51 Å, 2 In at 3.52 Å and 4 Na (2 at 3.86 and 2 at 4.09 Å)", "Li": "4 Sb at 2.89 Å, 2 In at 3.13 Å, 2 Li at 3.41 Å and 4 Na at 3.51 Å", "In": "4 Sb at 2.89 Å, 2 Li at 3.13 Å, 2 In at 3.41 Å and 4 Na at 3.52 Å", "Sb": "2 Li at 2.89 Å, 2 In at 2.89 Å and 5 Na at 3.17 to 3.53 Å"}, "lowest_mixture_of_other_formulas": [{"formula": "Na3InSb2", "space_group": "P2_1/c", "share_of_atoms": 0.667, "formation_energy_eV_per_atom": -0.513, "structure_is_from": "the Materials Project"}, {"formula": "Li3Sb", "space_group": "P6_3/mmc", "share_of_atoms": 0.222, "formation_energy_eV_per_atom": -0.729, "structure_is_from": "the Materials Project"}, {"formula": "InSb", "space_group": "F-43m", "share_of_atoms": 0.111, "formation_energy_eV_per_atom": -0.201, "structure_is_from": "the Materials Project"}], "energy_above_that_mixture_meV_per_atom": -15}, "notes_on_the_results": {"notes": ["The values with spin–orbit coupling rest on a further run, with no atom moved. All the others leave it out. The states at the Fermi level that it has with the coupling are averaged over about 0.1 eV, and the mesh of k-points doesn't resolve so few.", "With a gap as narrow as this crystal's, r²SCAN+rVV10 can put the wrong valley lowest, as it does in Ge.", "The relaxed crystal is itself among the listed phases, one from Alexandria.", "No moments survive from a start with parallel spins.", "The band gap is indirect, from Γ to the zone-boundary point k = (0, 1, 0). The least direct gap lies at the zone-boundary point k = (0, 1, 0). Here k is in the reciprocal axes of the conventional cell.", "With spin–orbit coupling any gap is at most 0.02 eV.", "In r²SCAN+rVV10, a gap as narrow as this crystal's is often half the real one, or less."], "on_the_method": {"known_error": "On compounds with a large volume per atom in our tests, it missed measured formation enthalpies by 0.06 eV per atom and volumes by 1.7% on average. Its competing phases and elements may have used any of our builds. Put on one zero, their energies agreed within 0.13 meV per atom in nine of ten, but about one magnetic run in fifty ended in another state."}}, "run_times": {"relaxation_and_ground_state": ["The learned potential PET-MAD, first guess at the structure, which DFT may not use (12 atoms): 11 s on 4 vCPUs (Intel Xeon).", "r²SCAN+rVV10 single point, 5 runs (12 atoms): from 9 s (36 k-points, light settings) to 17 s (32 k-points, spin-polarised) on 4 vCPUs (Intel Xeon), summing to 65 s.", "r²SCAN+rVV10 relaxation (12 atoms, 72 k-points, 6 steps): 11 s on 16 vCPUs (Intel Xeon).", "r²SCAN+rVV10 single point with band energies (12 atoms, 75 k-points, bands at 96 k-points): 14 s on 16 vCPUs (Intel Xeon).", "r²SCAN+rVV10 single point with band energies, 3 runs (12 atoms, 75 k-points): from 11 s (bands at 10 k-points) to 15 s (bands at 9 k-points) on 4 vCPUs (Intel Xeon), summing to 38 s.", "r²SCAN+rVV10+SOC single point with band energies (12 atoms, 36 k-points, bands at 10 k-points): 11 s on 16 vCPUs (Intel Xeon).", "r²SCAN+rVV10+SOC single point with density of states (12 atoms, 64 k-points, 512-point k-mesh for the density of states): 2.3 min on 16 vCPUs (Intel Xeon).", "Together these used 55 vCPU-minutes."]}}